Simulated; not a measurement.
{"formula": "FeCoAlSi", "space_group": "F-43m", "property": "orbital make-up of the electronic states", "method": {"name": "r²SCAN, with Löwdin's projections of the states", "program": "our DFT code", "known_error": "In our tests on 61 crystals, our DFT code and VASP agreed within 0.05 eV on a centre and 1 point on a share nine times in ten, but another choice of orbitals often changes a share by 10 to 60% of itself, and typically moves a centre by 0.1 eV, or by 0.3 for an early metal's d and 0.7 for a metal's p."}, "notes": ["Our DFT code projects the states on free atoms' orbitals, made orthogonal by Löwdin's method, and our own script averages over energy, so counts and shares are approximate.", "A shell's centre is the mean energy of the middle 80% of its filled states, over all its element's atoms, and its marks are the means around their 10% and 90% points. Its count includes its share of the bonds, so a formally empty shell has one too.", "Energies are from the Fermi level, and states are counted down to −12 eV, or −17 for Al 3p and Si 3p. A shell may have gaps between its marks, so its centre is a mean and needn't be a level. Weight in a distant band can pull a mark far out, and the centre too.", "Densities of states are of both spins, and are converged to about 5%, except beside narrow peaks and in dips. Those at the Fermi level are averaged over about 0.1 eV, so beside a steep edge they take in its tail.", "The rest of the states lies in shells that aren't named, such as most elements' outer s, or in no orbital, as between the atoms. Most metals' empty p shells aren't projected on, so their neighbours' counts and shares take in part of that weight.", "The remaining notes are on the crystal's structure and ground state.", "r²SCAN puts the magnetic metals Cr, Fe and Co too low in energy beside many of their compounds, so one that has been made can seem unstable, most of all where that element is among its competing phases.", "r²SCAN can give a metal moments that are too large, or that the real one lacks, and can choose the wrong order."], "caution": "The crystal's structure or ground state is in some doubt; see the notes after the results.", "structure": {"cell": {"a": 5.549}, "sites": [["Fe", "4a", 0, 0, 0], ["Co", "4b", 0.5, 0.5, 0.5], ["Al", "4c", 0.25, 0.25, 0.25], ["Si", "4d", 0.75, 0.75, 0.75]], "relaxed_in": "r²SCAN", "starting_structure": "a calculated one from the Alexandria database"}, "values": {"filled_shells": {"Fe 3d": {"electrons_per_atom": 7.2, "centre_eV": -2.1, "lower_mark_eV": -4.9, "upper_mark_eV": -1.0}, "Co 3d": {"electrons_per_atom": 8.1, "centre_eV": -2.5, "lower_mark_eV": -4.9, "upper_mark_eV": -1.2}, "Al 3p": {"electrons_per_atom": 2.3, "centre_eV": -5.43, "lower_mark_eV": -10.9, "upper_mark_eV": -1.7}, "Si 3p": {"electrons_per_atom": 2.9, "centre_eV": -5.48, "lower_mark_eV": -8.4, "upper_mark_eV": -2.6}}, "states_at_the_fermi_level_per_eV_per_atom": 0.21, "mean_states_per_eV_per_atom_in_ranges_from_the_fermi_level": {"−1.5 to 0 eV": 0.76, "−0.3 to 0 eV": 0.2, "0 to 0.3 eV": 0.28, "0 to 1.5 eV": 0.52}, "shares_at_the_fermi_level_percent": {"Fe 3d": 45, "Co 3d": 33, "Si 3p": 8, "Al 3p": 6, "the rest": 8}, "states_at_the_fermi_level_per_eV_per_atom_of_its_element": {"Fe 3d": 0.38, "Co 3d": 0.27, "Al 3p": 0.054, "Si 3p": 0.064}}, "ground_state": {"method": "r²SCAN", "program": "our DFT code", "energy_above_hull_meV_per_atom": 20, "magnetic_order": "antiferromagnetic"}, "notes_on_the_results": {"notes": ["Within 1.5 eV of the Fermi level the density of states, per eV and atom and averaged over about 0.1 eV, is highest (1.95) at the lower end of that range. Within 1.5 eV of the Fermi level it is lowest (0.17) at −0.35 eV.", "The remaining notes are on the crystal's structure and ground state.", "In its magnetic order, a distortion strains the crystal by up to 0.7%, which is averaged out in the structure that is given."]}, "run_times": {"this_property": ["Our DFT code, r²SCAN single point with density of states (8 atoms, 567 k-points, 3,468-point k-mesh for the density of states, spin-polarised): 44 s on 16 vCPUs (AMD EPYC)."]}}